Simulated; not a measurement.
{"formula": "GaTa(PO4)2(SO4)", "space_group": "Cc", "property": "elastic stiffness", "method": {"name": "r²SCAN, from the stresses under small strains with the atoms relaxed, at 0 K", "program": "dft", "known_error": "In our tests of r²SCAN on semiconductors and insulators without moments, the bulk modulus was typically 6% from the measured one (167 crystals), and the shear modulus 4%, mostly too high (57)."}, "notes": ["The values leave out spin–orbit coupling.", "The remaining notes are on the crystal's structure and ground state.", "In a wide-gap oxide of Ti, V, Nb, Ta, Mo or W, the gap in r²SCAN is typically 0 to 15% below the measured edge of absorption, by our tests."], "caution": "Some of these results are doubtful; see the notes after them.", "structure": {"cell": {"a": 14.775, "b": 8.542, "c": 8.824, "beta": 124.33}, "sites": [["Ga", "4a", -0.0072, 0.2483, -0.0009], ["Ta", "4a", 0.215, 0.2583, 0.6424], ["P", "4a", 0.0943, 0.4707, 0.8118], ["P", "4a", 0.4628, 0.408, 0.8044], ["S", "4a", 0.2521, 0.1069, 0.3246], ["O", "4a", 0.0398, 0.3662, 0.8717], ["O", "4a", 0.0169, 0.4281, 0.1505], ["O", "4a", 0.0699, 0.1697, 0.4669], ["O", "4a", 0.1487, 0.1712, 0.1773], ["O", "4a", 0.1832, 0.4263, 0.4755], ["O", "4a", 0.1653, 0.369, 0.7677], ["O", "4a", 0.2683, 0.1278, 0.5055], ["O", "4a", 0.2526, 0.0671, 0.8027], ["O", "4a", 0.3408, 0.1749, 0.3207], ["O", "4a", 0.3662, 0.3262, 0.8005], ["O", "4a", 0.4633, 0.4199, 0.3367], ["O", "4a", 0.448, 0.3764, 0.6239]], "relaxed_in": "r²SCAN", "starting_structure": "a calculated one from the Materials Project"}, "values": {"bulk_modulus_GPa": null, "shear_modulus_GPa": null, "young_modulus_GPa": null, "poisson_ratio": null, "elastically_stable": null, "elastic_constants_GPa": null, "density_g_per_cm3": 3.88}, "ground_state": {"method": "r²SCAN", "program": "dft", "energy_above_hull_meV_per_atom": 10, "magnetic_order": "none"}, "notes_on_the_results": {"notes": ["A strain of about 1% moves atoms by up to 0.33 Å, too far for the stresses to be taken as linear in it, so there are no reliable elastic constants. The crystal is very soft along that motion, or unstable. Atoms of the site O4, counting that element's sites in the structure's order, move furthest, one of them roughly along [1−20], under the strain ε₅ = +1.5%, ε₆ = −1.5% (x along a and y in the plane of a and b).", "A linear fit to the stresses all the same gives, in GPa, C₁₁ = 132, C₁₂ = 30.6, C₁₃ = 41.5, C₂₂ = 124, C₂₃ = 57.4, C₃₃ = 66.2, C₄₄ = 44.2, C₅₅ = 49.9, C₆₆ = 48.1, C₁₅ = 1.6, C₂₅ = −3.0, C₃₅ = −15.3, C₄₆ = −1.4 (atoms relaxed under strains of about 1%, x along a and y in the plane of a and b). Hill's mean of those gives a bulk modulus of 61.0 GPa and a shear modulus of 35.3 GPa. These numbers may be far off, and don't count as results."]}, "run_times": {"this_property": ["r²SCAN relaxation in a fixed cell for the elastic constants, 2 runs (34 atoms, 48 k-points): 50 s (7 steps) and 78 s (10 steps) on 16 vCPUs (AMD EPYC).", "r²SCAN relaxation in a fixed cell for the elastic constants, 6 runs (34 atoms, 48 k-points): from 5 s (6 steps) to 9 s (12 steps) on one H100 GPU, summing to 39 s.", "Together these used 34 vCPU-minutes and 39 s of an H100."]}}